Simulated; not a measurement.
{"formula": "Zr3Au", "space_group": "Pm-3n", "property": "vacancy", "of": {"defect": "Au vacancy", "charge": 0}, "method": {"name": "r²SCAN supercell, relaxed in a fixed cell", "program": "dft", "known_error": "In 25 pure metals the vacancy's energy was 0.3 eV from the measured one on average and up to 1.1 eV off; no alloy or metallic compound was checked, and of magnetic compounds only two oxides, whose O vacancies were 0.3 and 0.9 eV too high."}, "notes": ["It is in a supercell of 48 atoms that repeats every 9.5 Å.", "In the compound the chemical potential of Au is at most its element's, and wherever it is lower, the vacancy costs less by as much.", "The values leave out spin–orbit coupling."], "caution": "Some of these results are doubtful; see the notes after them.", "values": {"formation_energy_with_its_atom_put_in_its_element_eV": 4.41, "the_same_with_no_atom_moved_eV": 4.49, "element_as": "fcc Au (space group Fm-3m)", "change_of_net_moment_muB": null}, "structure": {"cell": {"a": 5.508}, "sites": [["Zr", "6c", 0.25, 0, 0.5], ["Au", "2a", 0, 0, 0]], "relaxed_in": "r²SCAN", "starting_structure": "a measured one from the Crystallography Open Database"}, "ground_state": {"method": "r²SCAN", "program": "dft", "energy_above_hull_meV_per_atom": 0, "magnetic_order": "none"}, "notes_on_the_results": {"notes": ["Relaxing moves the nearest atoms: 12 Zr by 0.04 Å outwards on average.", "A learned potential (PET-OMat) gave DFT its first guess, and found no other low minimum by pushing the atoms around this vacancy.", "It came out with a moment of 0.4 μB, which isn't settled, since r²SCAN gives false moments to some non-magnetic metals."]}, "run_times": {"this_property": ["The learned potential PET-OMat, relaxations of a supercell with a vacancy (47 atoms, 1 defect position): 26 s on 16 vCPUs (AMD EPYC).", "r²SCAN relaxation in a fixed cell, 3 runs (18 k-points): from 14 s (48 atoms, 4 steps) to 73 s (47 atoms, spin-polarised, 3 steps) on 16 vCPUs, summing to 2.5 min.", "r²SCAN single point, 5 runs: from 34 s (8 atoms, 864 k-points) to 6.4 min (47 atoms, 144 k-points, spin-polarised) on 16 vCPUs (AMD EPYC), summing to 11 min.", "r²SCAN single point (8 atoms, 108 k-points): 5 s on 4 vCPUs (AMD EPYC).", "Together these used 3.8 vCPU-hours.", "Its runs, timed or not, include those on the perfect crystal, but not any shared ones behind its element's energy."]}}